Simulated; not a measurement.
{"formula": "AuInGeS3", "space_group": "Cmcm", "property": "band gap", "method": {"name": "HSE06, without phonons or spin–orbit coupling, but for the values that name the coupling", "program": "dft", "known_error": "In our tests on 150 semiconductors to which it gave 1 to 4 eV, HSE06 missed the measured gap by 0.3 eV on average, and was up to about 1 eV too narrow in ionic ones."}, "notes": ["HSE06's band edges were sought on its k-mesh, at points where the ground state's bands lie at or near their edges, and where its own levels pointed to a narrower gap. So a place that symmetry doesn't fix is usually taken from those bands, and is only rough.", "The change that spin–orbit coupling makes to the gap is from HSE06 made self-consistent with it.", "Coordinates of k are in the reciprocal axes of the conventional cell."], "structure": {"cell": {"a": 3.762, "b": 13.667, "c": 10.082}, "sites": [["Au", "4c", 0, 0.3369, 0.25], ["In", "4a", 0, 0, 0], ["Ge", "4c", 0, 0.6808, 0.25], ["S", "4c", 0, 0.0597, 0.25], ["S", "8f", 0, 0.3684, 0.0223]], "relaxed_in": "r²SCAN", "starting_structure": "a calculated one from the Open Quantum Materials Database"}, "values": {"band_gap_eV": 1.27, "gap_type": "indirect, but nearly direct", "valence_top_at": "near k = (0, 0, 0.25)", "conduction_bottom_at": "Γ", "least_direct_gap_eV": 1.3, "least_direct_gap_at": "Γ", "band_gap_with_spin_orbit_eV": 1.23, "least_direct_gap_with_spin_orbit_eV": 1.26}, "ground_state": {"method": "r²SCAN", "program": "dft", "energy_above_hull_meV_per_atom": 81, "band_gap_eV": 0.91, "band_gap_with_spin_orbit_eV": 0.87, "magnetic_order": "none"}, "notes_on_the_results": {"notes": ["At their nearest, the two edges' k-points lie 0.16 Å⁻¹ apart."]}, "run_times": {"this_property": ["HSE06 single point with band energies, 2 runs (12 atoms): 18 s (20 k-points, bands at 1 k-point) and 33 s (81 k-points, bands at 7 k-points) on 16 vCPUs (AMD EPYC).", "HSE06+SOC single point with band energies (12 atoms, 20 k-points, bands at 1 k-point): 2.1 min on 16 vCPUs (AMD EPYC).", "Together these used 47 vCPU-minutes."]}}